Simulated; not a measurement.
{"formula": "Bi3In4S10", "space_group": "P-1", "property": "spin–orbit splittings at the band edges", "method": {"name": "r²SCAN with spin–orbit coupling", "program": "dft", "known_error": "In our tests on 11 semiconductors with no atom heavier than tellurium, r²SCAN's split-off energies were typically 5% under the measured ones (in Carrier and Wei, arXiv:cond-mat/0403409), while its gaps are usually too narrow, and its spin splittings have had only one test against measurement (Sakano et al., arXiv:1205.3005)."}, "notes": ["The bands, and so the gap, were made self-consistent with spin–orbit coupling, with no atom moved.", "The crystal has an inversion, which with time reversal keeps every level twofold, so no band's spins are split.", "Coordinates of k are in the reciprocal axes of the conventional cell.", "The remaining notes are on the crystal's structure and ground state.", "Without spin–orbit coupling, the gap in r²SCAN of a compound of Pb, Bi or Po can be far wider than the real one, as it is in PbTe and Bi₂Te₃.", "With spin–orbit coupling a gap in r²SCAN is usually too narrow, so it needn't be nearer the real one than the gap without."], "caution": "The crystal's structure or ground state is in some doubt; see the notes after the results.", "values": {"r²SCAN_gap_without_the_coupling_eV": 1.28, "r²SCAN_gap_with_the_coupling_eV": 1.0, "valence_top_at": "zone-boundary point k = (0.5, 0, 0.5)", "conduction_bottom_at": "zone-boundary point k = (0, 0.5, 0)", "valence_spin_splitting_meV": 0, "valence_spin_splitting_coefficient_α_eV_Å": 0, "conduction_spin_splitting_meV": 0, "conduction_spin_splitting_coefficient_α_eV_Å": 0}, "structure": {"cell": {"a": 7.705, "b": 11.677, "c": 17.923, "alpha": 82.18, "beta": 89.96, "gamma": 89.96}, "sites": [["Bi", "2i", 0.0764, 0.247, 0.1163], ["Bi", "2i", 0.1242, 0.4443, 0.8117], ["Bi", "2i", 0.1271, 0.3099, 0.3659], ["Bi", "2i", 0.3276, 0.751, 0.8837], ["Bi", "2i", 0.3748, 0.5397, 0.1894], ["Bi", "2i", 0.3763, 0.6893, 0.6342], ["In", "2i", 0.1254, 0.0892, 0.7618], ["In", "2i", 0.125, 0.4026, 0.5798], ["In", "2i", 0.1248, 0.957, 0.4153], ["In", "2i", 0.1286, 0.8754, 0.0598], ["In", "2i", 0.3745, 0.0435, 0.5842], ["In", "2i", 0.375, 0.5993, 0.4199], ["In", "2i", 0.3759, 0.9161, 0.2372], ["In", "2i", 0.3786, 0.1277, 0.9457], ["S", "2i", 0.1198, 0.2622, 0.9715], ["S", "2i", 0.1198, 0.4789, 0.1022], ["S", "2i", 0.1225, 0.0453, 0.2725], ["S", "2i", 0.1244, 0.6678, 0.7405], ["S", "2i", 0.1252, 0.1859, 0.6188], ["S", "2i", 0.125, 0.6173, 0.5235], ["S", "2i", 0.1253, 0.8974, 0.5603], ["S", "2i", 0.1249, 0.9797, 0.9133], ["S", "2i", 0.1261, 0.7807, 0.1971], ["S", "2i", 0.1268, 0.543, 0.3305], ["S", "2i", 0.3686, 0.5193, 0.8976], ["S", "2i", 0.3702, 0.7327, 0.0278], ["S", "2i", 0.3723, 0.9556, 0.7275], ["S", "2i", 0.3753, 0.1028, 0.4391], ["S", "2i", 0.3747, 0.2196, 0.8069], ["S", "2i", 0.3753, 0.3836, 0.4767], ["S", "2i", 0.3765, 0.0178, 0.0863], ["S", "2i", 0.3756, 0.3215, 0.257], ["S", "2i", 0.3763, 0.4563, 0.67], ["S", "2i", 0.3756, 0.8163, 0.3804]], "relaxed_in": "r²SCAN", "starting_structure": "a calculated one from the Materials Project"}, "ground_state": {"method": "r²SCAN", "program": "dft", "energy_above_hull_meV_per_atom": 9, "magnetic_order": "none"}, "notes_on_the_results": {"notes": ["Without the coupling, neither edge is a threefold level that lies clear of the other bands, so no split-off energy is given.", "The remaining notes are on the crystal's structure and ground state.", "The crystal's relaxation began in space group P1 with 68 atoms in the primitive cell, and ended within 0.03 Å of the higher symmetry of space group P-1.", "The ground state's band edges weren't searched for again with spin–orbit coupling, so its gap with that may be too wide."]}, "run_times": {"this_property": ["r²SCAN+SOC single point with band energies (68 atoms, 8 k-points, with a search for the band edges over many further k-points): 4.4 min on 16 vCPUs (AMD EPYC)."]}}